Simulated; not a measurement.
{"formula": "K3LaP2S8", "space_group": "P2_1/c", "property": "spin–orbit splittings at the band edges", "method": {"name": "r²SCAN with spin–orbit coupling", "program": "dft", "known_error": "In our tests on 11 semiconductors with no atom heavier than tellurium, r²SCAN's split-off energies were typically 5% under the measured ones (in Carrier and Wei, arXiv:cond-mat/0403409), while its gaps are usually too narrow, and its spin splittings have had only one test against measurement (Sakano et al., arXiv:1205.3005)."}, "notes": ["The bands, and so the gap, were made self-consistent with spin–orbit coupling, with no atom moved.", "The crystal has an inversion, which with time reversal keeps every level twofold, so no band's spins are split.", "Coordinates of k are in the reciprocal axes of the conventional cell.", "The remaining notes are on the crystal's structure and ground state.", "The gap in r²SCAN+rVV10 is typically 20 to 30% too narrow, by our tests."], "structure": {"cell": {"a": 9.12, "b": 16.948, "c": 9.411, "beta": 90.95}, "sites": [["K", "4e", 0.1183, 0.211, 0.3716], ["K", "4e", 0.2288, 0.0262, 0.9833], ["K", "4e", 0.3819, 0.7033, 0.6252], ["La", "4e", 0.2739, 0.5143, 0.0309], ["P", "4e", 0.0225, 0.6008, 0.7739], ["P", "4e", 0.4893, 0.105, 0.2502], ["S", "4e", 0.0376, 0.0197, 0.313], ["S", "4e", 0.0645, 0.6282, 0.5712], ["S", "4e", 0.1615, 0.6601, 0.9089], ["S", "4e", 0.189, 0.1309, 0.6808], ["S", "4e", 0.2931, 0.6223, 0.283], ["S", "4e", 0.3655, 0.1749, 0.126], ["S", "4e", 0.4523, 0.5153, 0.7431], ["S", "4e", 0.4578, 0.1288, 0.4625]], "relaxed_in": "r²SCAN+rVV10", "starting_structure": "a measured one from the Crystallography Open Database"}, "values": {"r²SCAN_gap_without_the_coupling_eV": 2.74, "r²SCAN_gap_with_the_coupling_eV": 2.74, "valence_top_at": "near k = (0.44, 0.02, 0.42)", "conduction_bottom_at": "zone-boundary point k = (0.5, 0, −0.5)", "valence_spin_splitting_meV": 0, "valence_spin_splitting_coefficient_α_eV_Å": 0, "conduction_spin_splitting_meV": 0, "conduction_spin_splitting_coefficient_α_eV_Å": 0}, "ground_state": {"method": "r²SCAN+rVV10", "program": "dft", "energy_above_hull_meV_per_atom": 0, "magnetic_order": "none"}, "notes_on_the_results": {"notes": ["Without the coupling, neither edge is a threefold level that lies clear of the other bands, so no split-off energy is given."]}, "run_times": {"this_property": ["r²SCAN single point, 2 runs (56 atoms): 16 s (8 k-points) and 29 s (36 k-points) on 16 vCPUs (Intel Xeon).", "r²SCAN single point with band energies, 4 runs (56 atoms, 8 k-points): from 27 s (bands at 15 k-points) to 1.9 min (bands at 50 k-points) on 16 vCPUs (Intel Xeon), summing to 4.3 min.", "r²SCAN+SOC single point with band energies (56 atoms, 8 k-points, with a search for the band edges over many further k-points): 2.4 min on 16 vCPUs (Intel Xeon).", "Together these used 2.0 vCPU-hours."]}}